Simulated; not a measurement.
{"formula": "InMo3Se3", "space_group": "P6_3/m", "property": "relaxed structure and formation energy", "method": {"name": "r²SCAN", "program": "dft", "known_error": "On compounds other than oxides and halides in our tests, it missed measured formation enthalpies by 0.06 eV per atom and volumes by 1.6% on average. Its competing phases and elements may have used any of our builds. Put on one zero, their energies agreed within 0.13 meV per atom in nine of ten, but about one magnetic run in fifty ended in another state."}, "notes": ["The hull is built from a list of measured and predicted phases of these elements, in the same method. Most of those were relaxed by a learned potential and then loosely by DFT, which in a few left the potential's cell as it was.", "In our tests the cohesive energies of 22 transition metals missed by 0.4 eV per atom on average, and a compound carries its elements' errors in proportion.", "The formation energy is relative to tetragonal In, bcc Mo and trigonal Se.", "Our list of phases has no other structure of this formula, so none was compared."], "caution": "Some of these results are doubtful; see the notes after them.", "structure": {"cell": {"a": 9.049, "c": 4.494}, "sites": [["In", "2c", "1/3", "2/3", 0.25], ["Mo", "6h", 0.0324, 0.182, 0.25], ["Se", "6h", 0.3642, 0.2972, 0.25]], "relaxed_in": "r²SCAN", "before_relaxation": {"source": "a calculated one from the Materials Project", "space_group": "P6_3/m", "cell": {"a": 9.208, "c": 4.513}, "sites": [["In", "2c", "1/3", "2/3", 0.25], ["Mo", "6h", 0.0173, 0.1746, 0.25], ["Se", "6h", 0.3486, 0.3144, 0.25]]}}, "values": {"formation_energy_eV_per_atom": -0.52, "energy_above_hull_meV_per_atom": 0, "cohesive_energy_eV_per_atom": 4.36, "band_gap_eV": 0.0, "states_at_fermi_level_per_eV_per_atom": 0.017, "unenhanced_sommerfeld_coefficient_mJ_per_K2_per_mol_of_atoms": 0.04, "density_g_per_cm3": 6.67, "volume_Å3_per_atom": 22.76, "magnetic_order": "none", "dimensions_of_bonding": 3, "is_polar": false, "nearest_neighbours_Å": {"Mo–Se": 2.62, "In–Se": 3.43}, "neighbours": {"In": "9 Se (6 at 3.43 and 3 at 3.49 Å)", "Mo": "4 Se (1 at 2.62, 1 at 2.64 and 2 at 2.71 Å) and 6 Mo (2 at 2.64 and 4 at 2.71 Å)", "Se": "4 Mo (1 at 2.62, 1 at 2.64 and 2 at 2.71 Å) and 3 In (2 at 3.43 and 1 at 3.49 Å)"}, "shortest_distances_of_other_pairs_Å": {"In–Mo": 3.84}, "lowest_mixture_of_other_formulas": [{"formula": "In3Mo15Se19", "space_group": "P2_1/m", "share_of_atoms": 0.661, "formation_energy_eV_per_atom": -0.596, "structure_is_from": "the Materials Project"}, {"formula": "InSe", "space_group": "P6_3/mmc", "share_of_atoms": 0.179, "formation_energy_eV_per_atom": -0.682, "structure_is_from": "the Materials Project"}, {"formula": "Mo", "share_of_atoms": 0.161}], "energy_above_that_mixture_meV_per_atom": -4}, "measured": ["The measured superconducting critical temperature is 2.85 K, with about 5% of the In missing, by AC susceptibility, on single crystals and polycrystals (Petrović et al., arXiv:1007.5365, 2010).", "The measured Sommerfeld coefficient is 0.91 mJ/K² per mole of formula units, with about 5% of the In missing, from 1.3 to 10 K, by relaxation calorimetry, on a single crystal (Petrović et al., arXiv:1007.5365, 2010).", "Measured: Sommerfeld coefficient 0.065 mJ/(K² mol of atoms) (with about 5% of the In missing, from 1.3 to 10 K, by relaxation calorimetry, on a single crystal)."], "notes_on_the_results": {"notes": ["DFT reaches this structure both by itself and after a learned potential has taken the relaxation's first steps. No distortion of lower symmetry was looked for, except any that an order of spins or orbitals brings, so the crystal may be unstable against one.", "The states at the Fermi level are averaged over about 0.1 eV. The mesh of k-points doesn't resolve so few, so they and the Sommerfeld coefficient are only rough.", "Through its 9 Se, In shares faces with 2 In and 3 Mo, edges with 6 In and 6 Mo, and corners with 15 Mo. Through its 4 Se, Mo shares a face with 1 In, edges with 2 In and 4 Mo, and corners with 5 In and 4 Mo (Mo–Se–Mo 60 to 112°).", "The relaxed crystal is itself among the listed phases, one from the Materials Project, and the Materials Project or the COD lists a sample in its space group.", "No moments survive from a start with parallel spins.", "It has no gap, as the valence and conduction bands overlap, by at least 0.15 eV.", "Its bands, in r²SCAN, touch or overlap only slightly, and that functional can close a real gap."]}, "run_times": {"relaxation_and_ground_state": ["r²SCAN single point, 2 runs (14 atoms, 45 k-points, spin-polarised): 12 to 13 s each on 4 vCPUs (AMD EPYC).", "r²SCAN relaxation, 3 runs (14 atoms, 45 k-points): from 14 s (7 steps) to 15 s (4 steps) on 4 vCPUs (AMD EPYC), summing to 43 s.", "r²SCAN relaxation (14 atoms, 144 k-points, 3 steps): 10 s on 16 vCPUs (AMD EPYC).", "r²SCAN single point with band energies, 2 runs (14 atoms, 112 k-points): 9 s (bands at 58 k-points) and 26 s (bands at 333 k-points) on 16 vCPUs (AMD EPYC).", "r²SCAN single point with band energies (14 atoms, 112 k-points, bands at 8 k-points): 13 s on 4 vCPUs (AMD EPYC).", "Together these used 17 vCPU-minutes."]}}